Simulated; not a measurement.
{"formula": "SiC", "space_group": "P6_3mc", "property": "point defect", "of": {"defect": "Cu on C's site", "site": ["C", "2a", 0, 0, 0.1874]}, "method": {"name": "HSE06 supercell at one k-point, with the atoms relaxed from where r²SCAN left them after a search in PBEsol, and corrected for its size, with r²SCAN's changes of energy in a larger supercell of 184 atoms", "program": "VASP 6.6.1, with our DFT code for the band gap and the permittivities, and pydefect 0.10.1 for the correction", "known_error": "Twelve levels of V to Ni in five semiconductors, none an oxide or halide, lay 0.2 eV too near the valence band on average and up to 0.75; those tests had no larger supercell and no relaxation in the hybrid. This method failed a later check on 3d metals on a host atom's site, though it would have passed without the cases in Ge. It missed 10 of 29 measured levels, and we allowed at most a fifth. With each missed one put at a band edge, it was off by 22% of the gap on average, and a guess of mid-gap by 22%. That leaves out 16 more, which it hadn't settled or hadn't been run for. Of the 14 in hosts other than Ge it missed 1, and was off by 9%, against that guess's 22%."}, "notes": ["No charge more positive than +3 was calculated, though it may reach one, so a level may be missing. Each charge's spin was chosen at a k-point that splits degenerate levels, and in PBEsol unless another came close there, so a higher one may be the true one. Only the nearest neighbours are listed, so longer bonds may be left out. An element's sites are numbered in the order in which the structure lists them.", "The remaining notes are on the crystal's structure and ground state.", "A crystal with this formula and space group has been made, but this one began from another, predicted structure, and needn't have the same arrangement of atoms.", "The gap in r²SCAN is typically 20 to 30% too narrow, by our tests."], "caution": "Some of these results are doubtful; see the notes after them.", "values": {"host_band_gap_eV": 3.14, "stable_charges": [3, 2, 1, 0, -1, -2], "further_charges_may_be_stable": true, "transition_levels": [{"charges": "+3/+2", "above_valence_band_eV": 1.29, "below_conduction_band_eV": 1.85}, {"charges": "+2/+1", "above_valence_band_eV": 1.3, "below_conduction_band_eV": 1.84}, {"charges": "+1/0", "above_valence_band_eV": 1.82, "below_conduction_band_eV": 1.33}, {"charges": "0/-1", "above_valence_band_eV": 2.57, "below_conduction_band_eV": 0.57}, {"charges": "-1/-2", "above_valence_band_eV": 3.06, "below_conduction_band_eV": 0.08}], "capture_of_a_carrier": {"charge_before": 0, "captures": "hole", "zero_phonon_line_eV": 1.82, "relaxation_energy_eV": 0.46, "mean_phonon_energy_meV": 69, "huang_rhys_factor": 6.7, "classical_barrier_to_nonradiative_capture_eV": 0.99, "emission_peak_if_radiative_eV": 1.35, "emission_width_at_300_K_eV": 0.45}}, "structure": {"cell": {"a": 3.078, "c": 10.076}, "sites": [["Si", "2a", 0, 0, 0], ["Si", "2b", "1/3", "2/3", 0.2501], ["C", "2a", 0, 0, 0.1874], ["C", "2b", "1/3", "2/3", 0.4381]], "relaxed_in": "r²SCAN", "starting_structure": "a calculated one from the Alexandria database"}, "ground_state": {"method": "r²SCAN", "program": "our DFT code", "energy_above_hull_meV_per_atom": 0, "magnetic_order": "none"}, "notes_on_the_results": {"notes": ["Charges from +3 to −3 were calculated, in a supercell of 96 atoms whose images lie 10.1 Å apart. There, at one mean-value k-point, away from Γ, VASP relaxed 69 defect structures with PBEsol, and then, with r²SCAN, the best at each charge that the defect held. A relaxation stops, often at its first step in the second functional, once it is predicted to gain under 4 meV more in the first or 8 meV in the second, and that gain is counted. One that runs out of steps may have up to 50 meV left. The size correction (after Kumagai and Oba) uses a static permittivity of 9.8 to 10.4 by axis. Each of two sites of C had its own search through the charges. The numbers here are for the site C1, on which the defect costs least in r²SCAN, to within 0.05 eV, at a charge of 0.", "VASP then relaxed the perfect cell and seven of the defect's structures in HSE06, on the same lattice. The perfect cell's atoms hardly moved. The valence-band top is the perfect cell's highest level, moved by r²SCAN's step from its k-point to the true top, and the gap of 3.1 eV is HSE06's by our DFT code.", "With r²SCAN, VASP also relaxed the states that are stable or nearly so in a larger supercell, of 184 atoms whose images lie 13.0 Å apart, and corrected them likewise. That changed their energies by −0.22 eV at +3, −0.03 eV at +2, 0.00 eV at +1, −0.04 eV at 0, +0.04 eV at −1 and −0.08 eV at −2. HSE06 wasn't run in that cell, and its energies at those charges are given the same changes. A still larger cell might move a level by up to as much again, either way.", "As the Fermi level rises through the gap, the defect's charge goes from +3 to +2, then +1, then 0, then −1, then −2. (+3/+2) lies 1.29 eV above the valence-band top and 1.85 eV below the conduction-band bottom. (+2/+1) lies 1.30 eV above the valence-band top and 1.84 eV below the conduction-band bottom. (+1/0) lies 1.82 eV above the valence-band top and 1.33 eV below the conduction-band bottom. (0/−1) lies 2.57 eV above the valence-band top and 0.57 eV below the conduction-band bottom. (−1/−2) lies 3.06 eV above the valence-band top and 0.08 eV below the conduction-band bottom.", "Counting from the valence-band top, the study from r²SCAN's energies, in the same gap, has (+3/+2) at 1.23 eV; (+2/+1) at 1.35 eV; (+1/0) at 1.87 eV; (0/−1) at 2.70 eV; (−1/−2) at 3.09 eV.", "At a charge of −2, with one unpaired electron and 66% of the atoms' spin on one Cu and two Si, it has 4 Si at 2.06 Å, where C had 4 Si at 1.89 Å. At a charge of −1, it has 4 Si at 2.07 to 2.14 Å, where C had 4 Si at 1.89 Å, and lies 0.3 Å off the site. At a charge of 0, with three unpaired electrons and 32% of the atoms' spin on one Cu, it has 4 Si at 2.13 Å, where C had 4 Si at 1.89 Å. At a charge of +1, with two unpaired electrons and 56% of the atoms' spin on one Cu and two Si, it has 4 Si at 2.15 to 2.23 Å, where C had 4 Si at 1.89 Å. At a charge of +2, with one unpaired electron and 54% of the atoms' spin on one Cu and one Si, it has 4 Si at 2.16 to 2.27 Å, where C had 4 Si at 1.89 Å, and lies 0.3 Å off the site.", "The defect's own relaxation in HSE06 gained 0.02 eV at +3, 0.01 eV at +2, 0.03 eV at +1, 0.02 eV at 0, 0.02 eV at −1, 0.02 eV at −2 and 0.02 eV at −3.", "At a charge of 0 the defect can capture a hole from the valence-band top, which frees 1.82 eV. The atoms then move, by 2.1 amu^½ Å in mass-weighted distance, and give 0.46 eV to phonons, so the emission peaks at 1.35 eV. Of that relaxation, 0.10 eV is the correction for the cell's size, mostly for the ions' polarisation beyond it. The motion and its forces are only those within the cell. By the forces that set off that motion, the phonons' mean energy is 69 meV, and so the Huang–Rhys factor is 6.7. That makes the band 0.42 eV wide at half its height in the cold, and 0.45 eV at 300 K. The two states' parabolas cross 0.99 eV up, which is the classical barrier to capture without light. Any error in HSE06's gap passes into these energies. Stiff modes rule the phonons' mean energy, so the Huang–Rhys factor is a lower bound. This isn't the light of a transition within Cu's own d or f shells, which wasn't calculated. In our one test, HSE06 put the emission of C in GaN 0.6 eV too low.", "Where Cu has a partly filled d or f shell, its levels are less sure, since its starting structures and spins come from semilocal functionals, and a hybrid too can misplace such a shell. That near the conduction-band bottom, and at so high a charge, (−1/−2) may not lie in the gap at all, given the error of the correction for the cell's size.", "The levels on the other site are only for information, and are from r²SCAN's energies in the first supercell, counted from HSE06's valence-band top. On C2 it costs 0.04 eV more in mid-gap, and has (+3/+2) at 0.91 eV; (+2/+1) at 1.26 eV; (+1/0) at 1.92 eV; (0/−1) at 2.56 eV.", "In r²SCAN another spin lay about as low at a charge of +1, 0 and −1. The hybrid may not have been run with that spin, so such a charge may be more stable than it seems here.", "The charge +2 is stable by only 0.01 eV, which is within this method's error, so it may not be stable at all. HSE06 often makes so wide a gap too narrow, by a few tenths of an eV or, in the widest, by over 2 eV, so levels may lie further from one edge or both than is given, and one just inside the true gap may be missed.", "The functionals r²SCAN, HSE06 and DD-RSH-CAM agree that this defect can turn positive (a donor level) or negative (an acceptor level), and that it is stable at a charge of +3, +2, +1, 0, −1 and −2. A level counts here however deep it is, and needn't dope the crystal. Further charges may be stable in each. Of the levels that can be compared, (+3/+2) differs most: r²SCAN, HSE06 and DD-RSH-CAM put it 39%, 41% and 43% of the way up their gaps, and differ by 4% of the gap. These results aren't independent: each hybrid starts from r²SCAN's structures and spins and tries no other charge, and r²SCAN takes HSE06's band edges.", "Across a series of dopants on C's site in this crystal, r²SCAN, HSE06 and DD-RSH-CAM mostly agree on the trend of the levels that all three give as values. Among 26 dopants, 612 pairs of those levels have the same charges and lie at least 5% of the gap apart in some functional, and all three put 551 of these pairs in the same order. That leaves out any level that one of them doesn't settle, on which they may agree less. On whether a dopant can turn positive, negative, both or neither anywhere in the gap, they agree for 20 of the 24 whose stable charges all three give."]}, "run_times": {"this_property": ["Our DFT code, r²SCAN single point (8 atoms, 192 k-points): 10 s on 4 vCPUs (Intel Xeon).", "Our DFT code, HSE06 single point with band energies (8 atoms, 192 k-points, bands at 2 k-points): 10 s on 16 vCPUs (Intel Xeon).", "Our DFT code, r²SCAN single point with band energies (8 atoms, 300 k-points, bands at 4 k-points): 7 s on 4 vCPUs (Intel Xeon).", "Our DFT code, r²SCAN DFPT Γ-point phonons, permittivity and Born charges with their ground state (8 atoms, 192 k-points, further k-points of its own for the field's response): 13 s on 16 vCPUs (Intel Xeon).", "pydefect, finite-size charge corrections, 90 runs: 1 to 4 s each on 4 vCPUs, summing to 3.9 min.", "Its runs, timed or not, include those on the perfect crystal, and the semilocal search for the defect's structures."]}}